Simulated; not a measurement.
{"formula": "C6H5Cu2N5", "space_group": "P2_1/c", "property": "point defect", "of": {"defect": "Cu vacancy", "site": ["Cu", "4e", 0.0194, 0.0655, 0.0911]}, "method": {"name": "r²SCAN+rVV10 supercell at one k-point, searched from several starting structures in PBEsol, corrected for its size, and set against HSE06's band edges", "program": "VASP 6.6.1, with our DFT code for the band edges and the permittivity, and pydefect 0.10.1 for the correction"}, "notes": ["Charges from +3 to −1 were calculated, in a supercell of 144 atoms whose images lie 10.1 Å apart. There, at one mean-value k-point, away from Γ, VASP relaxed 16 defect structures with PBEsol, and then, with r²SCAN+rVV10, the best at each charge that the defect held. A relaxation stops, often at its first step in the second functional, once it is predicted to gain under 4 meV more in the first or 8 meV in the second, and that gain is counted. One that runs out of steps may have up to 50 meV left. The size correction (after Kumagai and Oba) uses a static permittivity of 3.9 to 5.3 by axis. Of two sites it is on the one that is lowest at a charge of +1, by 0.18 eV in PBEsol. Its other charges were started only there, and on another site its levels may differ.", "The remaining notes are on the crystal's structure and ground state.", "The gap in r²SCAN+rVV10 is typically 20 to 30% too narrow, by our tests."], "caution": "Some of these results are doubtful; see the notes after them.", "values": {"host_band_gap_eV": 3.0, "stable_charges": null, "transition_levels": [{"charges": "+1/-1", "above_valence_band_eV": null, "below_conduction_band_eV": null}], "formation_energy_with_fermi_level_at_valence_band_top_eV": {"+1": null, "-1": 2.71}, "formation_energy_with_fermi_level_in_mid_gap_eV": 1.21, "growth_for_these_energies": {"chemical_potentials_from_elements_at_0_K_eV": {"Cu": 0.0}, "in_equilibrium_with": ["the phases into which the crystal would decompose, in its place", "elemental C", "elemental Cu", "solid C₃H₆N₆"]}}, "structure": {"cell": {"a": 7.113, "b": 14.735, "c": 7.484, "beta": 92.36}, "sites": [["Cu", "4e", 0.0194, 0.0655, 0.0911], ["Cu", "4e", 0.4738, 0.0586, 0.6077], ["C", "4e", 0.0729, 0.7432, 0.9536], ["C", "4e", 0.1616, 0.0416, 0.8727], ["C", "4e", 0.1812, 0.6637, 0.935], ["C", "4e", 0.3242, 0.6731, 0.3616], ["C", "4e", 0.3388, 0.0466, 0.372], ["C", "4e", 0.4298, 0.7493, 0.8457], ["N", "4e", 0.1051, 0.239, 0.4923], ["N", "4e", 0.1456, 0.6749, 0.4137], ["N", "4e", 0.2089, 0.068, 0.2793], ["N", "4e", 0.2876, 0.0591, 0.7822], ["N", "4e", 0.3568, 0.6671, 0.8827], ["H", "4e", 0.1224, 0.5977, 0.9645], ["H", "4e", 0.1507, 0.1802, 0.4384], ["H", "4e", 0.1654, 0.2025, 0.9527], ["H", "4e", 0.382, 0.607, 0.3317], ["H", "4e", 0.4262, 0.2484, 0.1958]], "relaxed_in": "r²SCAN+rVV10", "starting_structure": "a measured one from the Crystallography Open Database"}, "ground_state": {"method": "r²SCAN+rVV10", "program": "our DFT code", "energy_above_hull_meV_per_atom": 219, "magnetic_order": "none"}, "notes_on_the_results": {"notes": ["Aligned by the mean electrostatic potential, HSE06's valence-band top lies 0.81 eV below r²SCAN+rVV10's, and its conduction-band bottom 0.37 eV above r²SCAN+rVV10's, whose gap is 1.82 eV with the supercell's settings. Unless it is said below, a deep level stays put while those edges move, so its depth changes by that edge's shift.", "At a charge of +1, one C atom nearby moves 1.2 Å, and then has 2 N at 1.22 to 1.32 Å. At a charge of −1, its 2 nearest N (at first 1.91 to 1.99 Å away) move by 0.1 to 0.3 Å outwards, and its 2 nearest C (at first 1.99 to 2.06 Å away) move about 0.25 Å outwards.", "By these energies the crystal can't form from H₂ and N₂ at 1000 K and 1 bar (−0.71 eV for H and −1.03 eV for N), so, of the growths that its competing phases allow, the one that needs the least of those gases is taken, whether or not it is the best. These energies put the crystal 219 meV per atom above its competing phases of other formulas, so it is taken as level with them, which narrows the chemical potentials' range or fixes them.", "The following capture's numbers are only for information, and aren't settled, since the energy of one of its two charges isn't. At a charge of +1 the defect can capture an electron from the conduction-band bottom, which frees 2.10 eV. The energy that the atoms then give to phonons is uncertain, since before they move the captured carrier may lie partly in a band, so it isn't given, and nor is what follows from it. Any error in HSE06's gap passes into these energies. This capture is at the level (+1/0), 0.90 eV above the valence-band top and 2.10 eV below the conduction-band bottom. That isn't among the levels above, since the state at a charge of 0 seems to miss being stable by 0.28 eV (which isn't settled) where it comes nearest. In that state, with one unpaired electron, its 2 nearest N (at first 1.91 to 1.99 Å away) move by up to 0.3 Å outwards, and its 2 nearest C (at first 1.99 to 2.06 Å away) move about 0.3 Å outwards. The electron is taken from its band's edge, though by this method it first traps itself in this crystal, by perhaps 0.24 eV, which would lower the zero-phonon line by as much.", "This method gives each carrier all of its band edge's move from r²SCAN to HSE06, or none of it, though a carrier may really take a part. Carriers that several atoms near the defect share are given none, which may leave the calculated state too low at a charge of +1. Carriers in a wide orbital are given all of it, which raises the calculated state by 0.8 eV at a charge of 0, and may be too much. So the energy at a charge of +1 or 0 turns on that, and isn't settled. That leaves the list of stable charges and the level (+1/−1) unsettled.", "These numbers aren't settled, and are only for information. The charges that came out stable are +1 and −1. With the Fermi level at the valence-band top, the formation energy came out at 1.46 eV at a charge of +1 and 2.36 eV at 0. Counted from the valence-band top, the runs put the level (+1/−1) at 0.63 eV.", "With the Fermi level less than 0.29 eV below the conduction-band bottom its energy is below zero, so it would form until it had pushed the Fermi level back. No growth is in equilibrium with so unstable a crystal. Its own atoms' chemical potentials are on average 0.22 eV higher than those that are used, and one element's may be many times that, which would shift the formation energies, but not the levels.", "Only the nearest neighbours are listed, so longer bonds may be left out. HSE06 often makes so wide a gap too narrow, by a few tenths of an eV or, in the widest, by over 2 eV, so levels may lie further from one edge or both than is given, and one just inside the true gap may be missed. The edges' error also passes into the formation energies of charged states, and of those with a shallow or localised carrier.", "The remaining notes are on the crystal's structure and ground state.", "Its volume ends 7% smaller and its cell's c ends 7% shorter than in the measured structure from which it began."], "on_the_method": {"known_error": "This sort of defect wasn't checked systematically, but donors' levels deeper than 0.1 eV were 0.4 eV from measured ones on average, and anion vacancies' 0.6 eV; formation energies were 0.5 eV off for Schottky and Frenkel pairs, nearly all in halides, and a like calculation of neutral oxygen vacancies was 0.8 eV off."}}, "run_times": {"this_property": ["Our DFT code, r²SCAN single point, 2 runs (72 atoms): 12 s (12 k-points) and 21 s (48 k-points) on 16 vCPUs (AMD EPYC).", "Our DFT code, r²SCAN single point with band energies, 4 runs (72 atoms): from 20 s (12 k-points, bands at 29 k-points) to 31 s (12 k-points, bands at 40 k-points) on 16 vCPUs, summing to 1.8 min.", "Our DFT code, HSE06 single point with band energies (72 atoms, 12 k-points, bands at 2 k-points): 4.9 min on 32 vCPUs (Intel Xeon).", "Our DFT code, r²SCAN DFPT Γ-point phonons, permittivity and Born charges with their ground state (72 atoms, 24 k-points, further k-points of its own for the field's response): 14 min on 16 vCPUs (Intel Xeon).", "pydefect, finite-size charge corrections, 16 runs: 2 to 5 s each on 4 vCPUs, summing to 40 s.", "Its runs, timed or not, include those on the perfect crystal, and any on an element, but not those behind its hull of competing phases."]}}